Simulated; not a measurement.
{"formula": "SrMg10Ag2", "space_group": "Fmmm", "property": "plasma frequency and Fermi velocity", "method": {"name": "r²SCAN", "program": "The DFT code and BoltzTraP2 26.3.1", "known_error": "In our tests on 28 metals, its plasma frequencies missed the measured ones by 13% in the median and were mostly too high, most of all in the magnets Fe and FeSn, at 1.7 and 2.6 times the measured."}, "notes": ["BoltzTraP2 interpolated the bands from 6141 irreducible k-points. The sums over the Fermi surface are at 300 K, without spin–orbit coupling. The plasma frequency is Drude's, unscreened. All electrons are taken to have one mean free path λ, which isn't calculated. Correlations that make electrons heavier are left out."], "values": {"plasma_frequency_eV": 5.1, "rms_fermi_velocity_1e5_m_per_s": 6.55, "resistivity_times_mean_free_path_1e-16_ohm_m2": 13.6, "lowest_plasma_frequency_eV": 4.86, "highest_plasma_frequency_eV": 5.41, "resistivity_times_mean_free_path_along_best_axis_1e-16_ohm_m2": 12.9, "resistivity_times_mean_free_path_along_worst_axis_1e-16_ohm_m2": 14.5}, "structure": {"cell": {"a": 5.764, "b": 14.523, "c": 14.405}, "sites": [["Sr", "4a", 0, 0, 0], ["Mg", "8d", 0.25, 0, 0.25], ["Mg", "16m", 0, 0.1144, 0.3947], ["Mg", "16m", 0, 0.181, 0.1697], ["Ag", "8e", 0.25, 0.25, 0]], "relaxed_in": "r²SCAN", "starting_structure": "a calculated one from the Alexandria database"}, "ground_state": {"method": "r²SCAN", "program": "dft", "energy_above_hull_meV_per_atom": 23, "magnetic_order": "none"}, "notes_on_the_results": {"notes": ["The plasma frequency is 5.41 eV along a, 5.01 along b and 4.86 along c, with a root mean square of 5.10. On their own k-mesh, these sums have 0.54 states per eV and atom at the Fermi level.", "The resistivity times λ is 12.9 × 10⁻¹⁶ Ω m² along a, 13.6 along b and 14.5 along c, with a harmonic mean of 13.6."]}, "run_times": {"this_property": ["r²SCAN single point with band energies, 15 runs (13 atoms, 160 k-points): from 12 s (bands at 57 k-points) to 50 s (bands at 1,535 k-points) on 16 vCPUs (AMD EPYC), summing to 7.6 min.", "BoltzTraP2, band interpolation and Boltzmann transport, 5 runs (13 atoms, 8 bands): from 7 s (136 irreducible k-points) to 30 s (2,178 irreducible k-points) on 4 vCPUs (Intel Xeon), summing to 65 s.", "BoltzTraP2, band interpolation and Boltzmann transport (13 atoms, 8 bands, 6,141 irreducible k-points): 3.9 min on 32 vCPUs (AMD EPYC).", "Together these used 4.2 vCPU-hours."]}}